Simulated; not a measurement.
{"formula": "Na2Cd2F7", "space_group": "Cmmm", "property": "plasma frequency and Fermi velocity", "method": {"name": "r²SCAN", "program": "The DFT code and BoltzTraP2 26.3.1", "known_error": "In our tests on 28 metals, its plasma frequencies missed the measured ones by 13% in the median and were mostly too high, most of all in the magnets Fe and FeSn, at 1.7 and 2.6 times the measured."}, "notes": ["BoltzTraP2 interpolated the bands from 588 irreducible k-points. The sums over the Fermi surface are at 300 K, without spin–orbit coupling. The plasma frequency is Drude's, unscreened. All electrons are taken to have one mean free path λ, which isn't calculated. Correlations that make electrons heavier are left out.", "These are the figures of the magnetic order that is given, and can change much with that order.", "The remaining notes are on the crystal's structure and ground state.", "r²SCAN can give a metal moments that are too large, or that the real one lacks, and can choose the wrong order."], "caution": "The crystal's structure or ground state is in some doubt; see the notes after the results.", "values": {"plasma_frequency_eV": 0.93, "rms_fermi_velocity_1e5_m_per_s": 0.79, "resistivity_times_mean_free_path_1e-16_ohm_m2": 50.7, "lowest_plasma_frequency_eV": 0.75, "highest_plasma_frequency_eV": 1.03, "resistivity_times_mean_free_path_along_best_axis_1e-16_ohm_m2": 45.7, "resistivity_times_mean_free_path_along_worst_axis_1e-16_ohm_m2": 61.5, "spin_polarisation_of_current_percent": -100}, "structure": {"cell": {"a": 7.189, "b": 7.913, "c": 5.517}, "sites": [["Na", "4g", 0.2347, 0, 0], ["Cd", "4j", 0, 0.2268, 0.5], ["F", "2c", 0.5, 0, 0.5], ["F", "4k", 0, 0, 0.2601], ["F", "8m", 0.25, 0.25, 0.2515]], "relaxed_in": "r²SCAN", "starting_structure": "a calculated one from the Alexandria database"}, "ground_state": {"method": "r²SCAN", "program": "dft", "energy_above_hull_meV_per_atom": 81, "magnetic_order": "ferromagnetic", "kind_of_order_is_decided_in_this_method": false}, "notes_on_the_results": {"notes": ["The plasma frequency is 1.03 eV along b, 0.98 along a and 0.75 along c, with a root mean square of 0.93.", "The resistivity times λ is 45.7 × 10⁻¹⁶ Ω m² along b, 47.5 along a and 61.5 along c, with a harmonic mean of 50.7.", "The mean plasma frequency is 0.00 eV for the majority spin and 0.93 eV for the minority spin, which add in squares. In these sums the two spins have 0.00 and 0.75 states per eV and atom. With one relaxation time, the current's spin polarisation is 100%, in favour of the minority spin.", "The remaining notes are on the crystal's structure and ground state.", "The crystal's carriers and moments are those of holes in its anions' p bands. A functional without exact exchange spreads such holes too far, and so can a hybrid on the same symmetric structure. A real crystal would probably trap them, on single anions or in bonds between two, and not be a magnetic metal."]}, "run_times": {"this_property": ["r²SCAN single point with band energies, 5 runs (11 atoms, 600 k-points, spin-polarised): from 27 s (bands at 93 k-points) to 61 s (bands at 320 k-points) on 16 vCPUs (Intel Xeon), summing to 3.3 min.", "BoltzTraP2, band interpolation and Boltzmann transport, 3 runs (11 atoms, 9 bands): from 5 s (93 irreducible k-points) to 6 s (588 irreducible k-points) on 4 vCPUs (AMD EPYC), summing to 16 s.", "Together these used 54 vCPU-minutes."]}}